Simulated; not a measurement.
{"property": "binding energies and charge levels of a defect pair", "host": "α-Al₂O₃", "formula": "Al2O3", "space_group": "R-3c", "defect": "Ge on a site of Al next to Ge on a site of Al", "symbol": "Ge_Al–Ge_Al", "method": "The defects' values and the gaps are calculated by DFT, and not measured. The main ones are the hybrid HSE06's, with PBE0's and r²SCAN's beside them where those were obtained. The program is the DFT code, a plane-wave PAW code, at 420 eV, with one mean-value k-point in each supercell. In every functional the cell is held at r²SCAN's lattice, and the host's sites and the distances between them are r²SCAN's. At each charge r²SCAN relaxed many starts in the small cell (sites, bonds made or broken, spins and random moves), and the best of those in the main cell. HSE06 then relaxed the best few at the charges that might be stable, with further starts where a carrier might settle on one atom. PBE0, whose gap is wider, relaxed HSE06's lowest states again. Charged cells have Kumagai and Oba's correction (Phys. Rev. B 89, 195205), by our own code, with the static permittivity. Band edges are the perfect crystal's in the same functional, a hybrid's from a coarse mesh plus r²SCAN's change to a fine one, and they aren't shifted to the measured gap. As a check of the size, r²SCAN's lowest structures were relaxed again in the large cell. There is no spin–orbit coupling, dispersion term or vibrational energy. Each run's spin is collinear and fixed. Open shells with no net spin were tried only on dangling bonds in a covalent crystal, or where some moments had turned over by themselves. Holes on separate anions were mostly tried only with parallel spins, so their net spin is undecided.", "known_error": "Against 60 measured levels of pairs, most of them in Si and none a deep one in an oxide, this method's HSE06 missed by 0.09 eV on average and by at most 0.42, so close levels or spins may be in the wrong order, and 14 of the 60 came out metastable or at or beyond a band's edge. Against 18 measured binding energies HSE06 missed by 0.21 eV on average and by at most 0.74, nearly always binding too strongly. Other functionals' values weren't checked against measurements. Levels in wide-gap oxides and nitrides are probably less sure, since they move with the share of exact exchange. The large cell moved about 95% of r²SCAN's levels and bindings by 0.09 eV or less, though it tends to move a layered host's further. Searching 61 defects again, with three times the random moves, found a lower state in HSE06 for 5 of them, by 0.2 to 0.5 eV, and at 7 of 183 stable charges.", "definitions": "The two parts are nearest neighbours of their kinds of site, and an interstitial lies beside its partner or on an atom beside it. A binding energy is the separate parts' energy less the pair's, so it's positive where they attract. At a fixed charge the parts share it in the cheapest way that their counted states allow, which may leave a hole (h⁺) or an electron (e⁻) to the crystal. At a given Fermi level each has its own stable charge, and electrons come and go at that level. A neutral defect is the lowest of its neutral state and its charged ones with their carriers given to the crystal, at the band's edge or self-trapped. Each charge has the lowest sites, shape and spin that were found for it, so a level may join states on unlike sites. Levels are thermodynamic. Stable charges, structures and unlabelled values are HSE06's. A level at or just beyond an edge is of a localised state, and may lie inside the real gap, above all where HSE06's is too narrow. Another functional's values are for the same charges, from its own valence band, and may lie outside its own gap. They're left out where no such state was obtained in it, or its lowest isn't counted. A state isn't counted if a carrier has over 30% of its weight spread on the far half of the atoms, so shallow, hydrogen-like levels are missing, and such a donor or acceptor shows as charged across the gap. Nor is one in which the host breaks down at an extreme charge, by joining its anions with more holes than the parts bring or by further atoms leaving their sites, though most that have a milder charge's shape do count, as do most pairs with v_O at +2. Such states weren't searched in full. A state's energy is its cell's less the perfect cell's, with its electrons exchanged at the valence band's top and no reservoir for its atoms. Its nearest atoms are in Å from its middle. An atom's moment is the spin in its share of the cell, which can be a neighbour's dangling bond's. A small v is a vacancy.", "notes_with_values_in_HSE06_unless_they_name_another_method": ["Some of these results are doubtful; see the notes after them."], "band_gap_eV": {"HSE06": 8.11, "PBE0": 8.86, "r2SCAN": 7.14}, "binding_energies": {"at_fixed_charge": [{"reaction": "Ge_Al(+1) + Ge_Al(+1) → Ge_Al–Ge_Al(+2)", "binding_eV": {"HSE06": -0.42, "PBE0": -0.42, "r2SCAN": -0.42, "r2SCAN_in_the_large_cell": -0.41}}, {"reaction": "Ge_Al(-1) + Ge_Al(+1) → Ge_Al–Ge_Al(0)", "binding_eV": {"HSE06": 0.67, "PBE0": 0.67, "r2SCAN": 0.68, "r2SCAN_in_the_large_cell": 0.69}}, {"reaction": "Ge_Al(-1) + Ge_Al(-1) → Ge_Al–Ge_Al(-2)", "binding_eV": {"HSE06": -0.24, "PBE0": -0.24, "r2SCAN": -0.24, "r2SCAN_in_the_large_cell": -0.23}}, {"reaction": "Ge_Al(-3) + Ge_Al(-1) → Ge_Al–Ge_Al(-4)", "binding_eV": {"HSE06": -0.48, "PBE0": -0.48, "r2SCAN": -0.46, "r2SCAN_in_the_large_cell": -0.4}}], "by_fermi_level_in_HSE06": [{"fermi_level": "the valence band's top", "reaction": "Ge_Al(+1) + Ge_Al(+1) → Ge_Al–Ge_Al(+2)", "binding_eV": {"HSE06": -0.42}}, {"fermi_level": "mid-gap", "reaction": "Ge_Al(+1) + Ge_Al(+1) → Ge_Al–Ge_Al(+2)", "binding_eV": {"HSE06": -0.42}}, {"fermi_level": "the conduction band's bottom", "reaction": "Ge_Al(-3) + Ge_Al(-3) → Ge_Al–Ge_Al(-4) + 2 e⁻", "binding_eV": {"HSE06": -1.11}}], "between_neutral_defects_in_HSE06": {"binding_eV": {"HSE06": 1.35}, "with_their_carriers_in_the_crystal": []}, "further_apart_in_r2SCAN": {"charge": 2, "about": "Some pairings beyond nearest neighbours, on the nearest pair's kinds of site, each relaxed once at its spin, with no search. A negative energy means that it's bound more strongly.", "pairings": [{"sites_apart_Å": 3.85, "energy_above_the_nearest_pair_eV": {"r2SCAN": -0.07}}]}}, "stable_charges_in_HSE06": [2, 0, -2, -4], "charge_transition_levels": [{"transition": "(+2/0)", "above_valence_band_eV": {"HSE06": 5.06, "PBE0": 5.44, "r2SCAN": 4.26, "r2SCAN_in_the_large_cell": 4.26}, "below_conduction_band_in_HSE06_eV": 3.05}, {"transition": "(0/-2)", "above_valence_band_eV": {"HSE06": 6.06, "PBE0": 6.44, "r2SCAN": 5.27, "r2SCAN_in_the_large_cell": 5.27}, "below_conduction_band_in_HSE06_eV": 2.05}, {"transition": "(-2/-4)", "above_valence_band_eV": {"HSE06": 7.91, "PBE0": 8.3, "r2SCAN": 7.15, "r2SCAN_in_the_large_cell": 7.1}, "below_conduction_band_in_HSE06_eV": 0.19}], "levels_of_metastable_charges_between": [{"transition": "(+2/+1)", "above_valence_band_eV": {"HSE06": 5.4, "r2SCAN": 4.55}, "below_conduction_band_in_HSE06_eV": 2.7}, {"transition": "(+1/0)", "above_valence_band_eV": {"HSE06": 4.71, "r2SCAN": 3.98}, "below_conduction_band_in_HSE06_eV": 3.39}, {"transition": "(0/-1)", "above_valence_band_eV": {"HSE06": 6.49, "r2SCAN": 5.63}, "below_conduction_band_in_HSE06_eV": 1.62}, {"transition": "(-1/-2)", "above_valence_band_eV": {"HSE06": 5.62, "r2SCAN": 4.92}, "below_conduction_band_in_HSE06_eV": 2.48}, {"transition": "(-2/-3)", "above_valence_band_eV": {"HSE06": 7.99, "r2SCAN": 7.17}, "below_conduction_band_in_HSE06_eV": 0.12}, {"transition": "(-3/-4)", "above_valence_band_eV": {"HSE06": 7.84, "r2SCAN": 7.13}, "below_conduction_band_in_HSE06_eV": 0.27}], "parts_alone": {"Ge_Al": {"stable_charges_in_HSE06": [1, -1, -3], "charge_transition_levels": [{"transition": "(+1/-1)", "above_valence_band_eV": {"HSE06": 5.6, "PBE0": 5.98, "r2SCAN": 4.81, "r2SCAN_in_the_large_cell": 4.81}, "below_conduction_band_in_HSE06_eV": 2.51}, {"transition": "(-1/-3)", "above_valence_band_eV": {"HSE06": 7.79, "PBE0": 8.18, "r2SCAN": 7.04, "r2SCAN_in_the_large_cell": 7.02}, "below_conduction_band_in_HSE06_eV": 0.31}], "levels_of_metastable_charges_between": [{"transition": "(+1/0)", "above_valence_band_eV": {"HSE06": 5.94, "PBE0": 6.32, "r2SCAN": 5.1, "r2SCAN_in_the_large_cell": 5.09}, "below_conduction_band_in_HSE06_eV": 2.17}, {"transition": "(0/-1)", "above_valence_band_eV": {"HSE06": 5.26, "PBE0": 5.64, "r2SCAN": 4.53, "r2SCAN_in_the_large_cell": 4.52}, "below_conduction_band_in_HSE06_eV": 2.84}, {"transition": "(-1/-2)", "above_valence_band_eV": {"HSE06": 7.81, "PBE0": 8.19, "r2SCAN": 6.99, "r2SCAN_in_the_large_cell": 6.98}, "below_conduction_band_in_HSE06_eV": 0.3}, {"transition": "(-2/-3)", "above_valence_band_eV": {"HSE06": 7.78, "PBE0": 8.16, "r2SCAN": 7.09, "r2SCAN_in_the_large_cell": 7.06}, "below_conduction_band_in_HSE06_eV": 0.33}]}}, "states": [{"method": "HSE06", "charge": 2, "stable_for_fermi_levels_eV": [0.0, 5.06], "net_spin_μB": 0, "structure": "One Ge lies on a 6-fold site of Al, with 6 O at 1.84 to 1.95 Å. One Ge lies on a 6-fold site of Al, with 6 O at 1.82 to 2.01 Å. Those two atoms are 3.55 Å apart.", "energy_eV": {"HSE06": -7513.706}, "of_which_Kumagai_Oba_correction_eV": 0.912, "nearest_atoms": ["Ge 0.00 -1.39 -1.10", "Ge 0.00 1.39 1.10", "O 0.74 2.84 1.92", "O 0.89 0.00 1.90", "O -1.64 1.27 1.90", "O -0.91 -2.74 -0.25", "O 1.63 -1.46 -0.25", "O -0.76 0.10 -0.25", "O 0.73 -2.62 -2.39", "O -1.46 -1.38 -2.38", "O -0.72 2.62 -0.23", "O 1.43 1.36 -0.23", "O 0.71 -0.11 -2.39"], "next_state_found": {"method": "HSE06", "higher_by_eV": {"HSE06": 0.03}, "net_spin_μB": 0, "structure": "One Ge lies on a 6-fold site of Al, with 6 O at 1.83 to 1.94 Å. One Ge lies on a 6-fold site of Al, with 6 O at 1.84 to 1.94 Å. Those two atoms are 3.29 Å apart."}}, {"method": "HSE06", "charge": 1, "stable_for_fermi_levels_eV": null, "net_spin_μB": 1, "structure": "One Ge lies on a 6-fold site of Al, with 6 O at 1.89 to 2.25 Å. One Ge lies on a 6-fold site of Al, with 6 O at 1.87 to 1.93 Å. Those two atoms are 2.84 Å apart. Its largest moments, in μB, are 0.40 on Ge, 0.11 on O, 0.11 on O and 0.11 on O.", "energy_eV": {"HSE06": -7508.305}, "of_which_Kumagai_Oba_correction_eV": 0.295}, {"method": "HSE06", "charge": 0, "stable_for_fermi_levels_eV": [5.06, 6.06], "net_spin_μB": 0, "structure": "One Ge lies 0.38 Å from a 6-fold site of Al, with 6 O at 2.03 to 2.39 Å. One Ge lies on a 6-fold site of Al, with 6 O at 1.89 to 1.90 Å. Those two atoms are 2.93 Å apart.", "energy_eV": {"HSE06": -7503.592}, "of_which_Kumagai_Oba_correction_eV": 0, "nearest_atoms": ["Ge 0.00 0.00 1.47", "Ge 0.00 0.00 -1.47", "O 1.64 0.11 -2.41", "O -0.91 1.36 -2.41", "O -0.73 -1.47 -2.41", "O 0.75 1.35 -0.36", "O 0.79 -1.32 -0.35", "O -1.54 -0.02 -0.35", "O -1.09 -1.64 1.97", "O -0.88 1.77 1.97", "O 1.97 -0.12 1.97"], "next_state_found": {"method": "HSE06", "higher_by_eV": {"HSE06": 0.17}, "net_spin_μB": 0, "structure": "One Ge lies on a 6-fold site of Al, with 6 O at 1.82 to 1.99 Å. One Ge lies on a 6-fold site of Al, with 6 O at 2.02 to 2.32 Å. Those two atoms are 3.46 Å apart."}}, {"method": "HSE06", "charge": -1, "stable_for_fermi_levels_eV": null, "net_spin_μB": 1, "structure": "One Ge lies on a 6-fold site of Al, with 6 O at 1.90 to 2.14 Å. One Ge lies on a 6-fold site of Al, with 6 O at 2.04 to 2.31 Å. Those two atoms are 3.43 Å apart. Its largest moments, in μB, are 0.39 on Ge, 0.16 on O, 0.13 on O and 0.11 on O.", "energy_eV": {"HSE06": -7497.102}, "of_which_Kumagai_Oba_correction_eV": 0.025}, {"method": "HSE06", "charge": -2, "stable_for_fermi_levels_eV": [6.06, 7.91], "net_spin_μB": 0, "structure": "One Ge lies 0.30 Å from a 6-fold site of Al, with 6 O at 2.01 to 2.35 Å. One Ge lies on a 6-fold site of Al, with 6 O at 2.06 to 2.30 Å. Those two atoms are 3.41 Å apart.", "energy_eV": {"HSE06": -7491.481}, "of_which_Kumagai_Oba_correction_eV": 0.365, "nearest_atoms": ["Ge 0.02 -1.35 -1.05", "Ge -0.02 1.35 1.05", "O -0.96 0.34 -0.56", "O -1.96 1.22 1.71", "O -1.05 -3.03 -0.46", "O 1.15 -0.33 1.65", "O 0.94 3.15 1.69", "O 2.08 -1.56 -0.48", "O -1.49 -1.44 -2.74", "O -0.67 2.77 -0.61", "O 0.76 -0.04 -2.77", "O 1.58 1.29 -0.61", "O 0.85 -2.71 -2.76"], "next_state_found": {"method": "HSE06", "higher_by_eV": {"HSE06": 0.13}, "net_spin_μB": 0, "structure": "One Ge lies 0.30 Å from a 6-fold site of Al, with 4 O at 1.86 to 2.32 Å. One Ge lies 0.30 Å from a 6-fold site of Al, with 4 O at 1.86 to 2.32 Å. Those two atoms are 2.59 Å apart."}}, {"method": "HSE06", "charge": -3, "stable_for_fermi_levels_eV": null, "net_spin_μB": 1, "structure": "One Ge lies 0.79 Å from a 6-fold site of Al, with 3 O at 1.99 to 2.12 Å. One Ge lies on a 6-fold site of Al, with 6 O at 2.09 to 2.26 Å. Those two atoms are 2.99 Å apart. Its largest moments, in μB, are 0.52 on Ge.", "energy_eV": {"HSE06": -7483.493}, "of_which_Kumagai_Oba_correction_eV": 1.034}, {"method": "HSE06", "charge": -4, "stable_for_fermi_levels_eV": [7.91, 8.11], "net_spin_μB": 0, "structure": "One Ge lies 0.91 Å from a 6-fold site of Al, with 3 O at 1.99 to 2.10 Å, 1 Ge at 2.45 Å and 1 Al at 2.47 Å. One Ge lies 0.65 Å from a 6-fold site of Al, with 4 O at 1.81 to 2.34 Å. Those two atoms are 2.45 Å apart.", "energy_eV": {"HSE06": -7475.658}, "of_which_Kumagai_Oba_correction_eV": 2.071, "nearest_atoms": ["Ge -0.05 -0.98 0.74", "Ge 0.05 0.98 -0.74", "O 1.02 -0.08 -1.85", "O -1.14 0.66 1.05", "O -1.11 -2.71 0.66", "O 2.03 -1.26 0.70", "O 1.53 1.63 0.83", "O -2.03 1.74 -1.52", "Al -0.05 -1.12 3.20", "O 1.07 3.16 -1.54"], "next_state_found": {"method": "HSE06", "higher_by_eV": {"HSE06": 0.06}, "net_spin_μB": 0, "structure": "One Ge lies 0.74 Å from a 6-fold site of Al, with 3 O at 2.06 to 2.09 Å, 1 Al at 2.45 Å and 1 Ge at 2.51 Å. One Ge lies 0.34 Å from a 6-fold site of Al, with 5 O at 1.93 to 2.43 Å and 1 Ge at 2.51 Å. Those two atoms are 2.51 Å apart. Of the host's other atoms, these have drawn apart: Al–O from 1.97 to 2.60 Å and Al–O from 1.97 to 2.66 Å."}}, {"method": "HSE06", "charge": -5, "stable_for_fermi_levels_eV": null, "net_spin_μB": 1, "structure": "One Ge lies 0.69 Å from a 6-fold site of Al, with 3 O at 2.05 to 2.31 Å, 1 Ge at 2.31 Å and 1 Al at 2.42 Å. One Ge lies 0.52 Å from a 6-fold site of Al, with 5 O at 1.99 to 2.55 Å and 1 Ge at 2.31 Å. Those two atoms are 2.31 Å apart. Of the host's other atoms, these have drawn apart: Al–O from 1.97 to 2.72 Å and Al–O from 1.97 to 2.75 Å. Its largest moments, in μB, are 0.31 on Ge and 0.30 on Ge.", "energy_eV": {"HSE06": -7467.452}, "of_which_Kumagai_Oba_correction_eV": 3.247}, {"method": "HSE06", "charge": -6, "stable_for_fermi_levels_eV": null, "net_spin_μB": 0, "structure": "One Ge lies 0.64 Å from a 6-fold site of Al, with 4 O at 2.01 to 2.53 Å and 1 Ge at 2.28 Å. One Ge lies 0.68 Å from a 6-fold site of Al, with 3 O at 2.06 to 2.48 Å, 1 Ge at 2.28 Å and 2 Al at 2.35 to 2.59 Å. Those two atoms are 2.28 Å apart. Of the host's other atoms, these have drawn apart: O–Al from 1.97 to 2.68 Å, Al–O from 1.97 to 2.81 Å and Al–O from 1.97 to 2.82 Å.", "energy_eV": {"HSE06": -7459.097}, "of_which_Kumagai_Oba_correction_eV": 4.785}, {"method": "HSE06", "charge": -7, "stable_for_fermi_levels_eV": null, "net_spin_μB": 1, "structure": "One Ge lies 0.81 Å from a 6-fold site of Al, with 3 O at 2.05 to 2.41 Å, 1 Ge at 2.29 Å and 1 Al at 2.37 Å. One Ge lies 0.80 Å from a 6-fold site of Al, with 3 O at 2.02 to 2.42 Å, 1 Ge at 2.29 Å and 1 Al at 2.34 Å. Those two atoms are 2.29 Å apart. Of the host's other atoms, these have drawn apart: Al–O from 1.97 to 2.59 Å, Al–O from 1.97 to 2.78 Å, Al–O from 1.97 to 2.67 Å, O–Al from 1.97 to 2.66 Å and Al–O from 1.97 to 2.62 Å, and 1 more pairs. Its largest moments, in μB, are 0.29 on Ge and 0.28 on Ge.", "energy_eV": {"HSE06": -7450.31}, "of_which_Kumagai_Oba_correction_eV": 6.457}], "search": {"charges_tried": [-8, -7, -6, -5, -4, -3, -2, -1, 0, 1, 2], "r2SCAN_relaxations_in_the_small_cell": 533, "r2SCAN_relaxations_in_the_main_cell": 86, "HSE06_relaxations": 39}, "host_crystal": {"lattice": "relaxed in r²SCAN", "primitive_cell_Å": ["-4.7587 0.0000 0.0000", "2.3794 -4.1212 0.0000", "-2.3794 1.3737 4.3315"], "atoms_Å": ["Al -4.7587 0.0000 1.9243", "Al 0.0000 -2.7474 2.4072", "Al -2.3794 -1.3737 0.2415", "Al -2.3794 -1.3737 4.0901", "O -3.3008 0.0000 3.2487", "O -1.4579 -2.7474 1.0829", "O -3.1083 -2.8586 3.2487", "O -1.6504 0.1112 1.0829", "O -0.7289 -1.2626 3.2487", "O -4.0298 -1.4849 1.0829"], "static_permittivity_in_r2SCAN_xx_yy_zz": [9.3, 9.3, 11.3], "supercells": {"small": {"atoms": 80, "nearest_image_Å": 9.5}, "main": {"atoms": 190, "nearest_image_Å": 12.7, "matrix": [[-2, -3, -1], [0, 2, -1], [3, 0, -1]], "k_point": [0.23, -0.23, -0.25]}, "large": {"atoms": 380, "nearest_image_Å": 16.1}}}, "notes_on_the_results": {"notes_with_values_in_HSE06_unless_they_name_another_method": ["Ge_Al–Ge_Al(-4) has more electrons than such parts usually hold, near the conduction band, so some may be the host's own.", "Ge_Al–Ge_Al(-6) has a state in which atoms of the host have left their sites, which isn't counted, whether the host or a guest holds the further electrons. It would lie under the more positive charges for a Fermi level above 7.84 eV.", "Ge_Al(-3) has more electrons than such parts usually hold, near the conduction band, so some may be the host's own."]}, "run_times": ["search of many r²SCAN relaxations, four at a time, in the small cell, 13 runs (80 atoms): 533 to 1,542 s each on 16 vCPUs (AMD EPYC, Intel Xeon).", "r²SCAN relaxation, in the main cell, 88 runs: 32 to 279 s each on 8 vCPUs (AMD EPYC, Intel Xeon).", "HSE06 band edges, in the primitive cell (10 atoms): 9 s on 32 vCPUs (AMD EPYC).", "r²SCAN band edges, in the primitive cell, 2 runs (10 atoms): 8 to 29 s each on 32 vCPUs (AMD EPYC).", "HSE06 relaxation, in the main cell, 40 runs: 5 to 16 s each on one H100.", "r²SCAN relaxation, in the large cell: 32 s on 32 vCPUs (AMD EPYC).", "r²SCAN relaxation, in the large cell, 5 runs: 5 to 10 s each on one H100.", "PBE0 relaxation, in the main cell, 6 runs: 5 to 9 s each on one H100.", "PBE0 band edges, in the primitive cell (10 atoms): 10 s on 32 vCPUs (AMD EPYC)."]}